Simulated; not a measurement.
{"formula": "MgSe2O5", "space_group": "Pbcn", "property": "point defect", "of": {"defect": "interstitial Mg"}, "method": {"name": "HSE06 supercell at one k-point, with the atoms held where r²SCAN left them after a search in PBEsol, and corrected for its size", "program": "VASP 6.6.1, with our DFT code for the band gap and the permittivities, and pydefect 0.10.1 for the correction", "known_error": "This sort of defect wasn't checked systematically, but donors' levels deeper than 0.1 eV were 0.3 eV from measured ones on average, and anion vacancies' 0.5 eV."}, "notes": ["Charges from +2 to 0 were calculated, in a supercell of 128 atoms whose images lie 12.4 Å apart. There, at one mean-value k-point, away from Γ, VASP relaxed seven defect structures with PBEsol, and then, with r²SCAN, the best at each charge that the defect held. A relaxation stops, often at its first step in the second functional, once it is predicted to gain under 4 meV more in the first or 8 meV in the second, and that gain is counted. One that runs out of steps may have up to 50 meV left. The size correction (after Kumagai and Oba) uses a static permittivity of 6.8 to 11.4 by axis.", "Only its likeliest places were calculated, so a lower one may have been missed. Only the nearest neighbours are listed, so longer bonds may be left out.", "The remaining notes are on the crystal's structure and ground state.", "The gap in r²SCAN is typically 20 to 30% too narrow, by our tests."], "caution": "Some of these results are doubtful; see the notes after them.", "structure": {"cell": {"a": 6.825, "b": 10.39, "c": 6.044}, "sites": [["Mg", "4c", 0, 0.0601, 0.25], ["Se", "8d", 0.1329, 0.3456, 0.0304], ["O", "4c", 0, 0.4315, 0.25], ["O", "8d", 0.1576, 0.0679, 0.5477], ["O", "8d", 0.1912, 0.2086, 0.1572]], "relaxed_in": "r²SCAN", "starting_structure": "a calculated one from the Materials Project"}, "values": {"host_band_gap_eV": 4.4, "stable_charges": [2, 1, 0], "further_charges_may_be_stable": true, "transition_levels": [{"charges": "+2/+1", "above_valence_band_eV": 2.05, "below_conduction_band_eV": 2.35}, {"charges": "+1/0", "above_valence_band_eV": 2.06, "below_conduction_band_eV": 2.34}]}, "ground_state": {"method": "r²SCAN", "program": "our DFT code", "energy_above_hull_meV_per_atom": 0, "magnetic_order": "none"}, "notes_on_the_results": {"notes": ["VASP then ran HSE06 on three of the defect's structures and on the perfect cell, with the atoms held. Those are the states that were stable in r²SCAN or might become so, and the hybrid hasn't tested any other charge. The valence-band top is the perfect cell's highest level, moved by r²SCAN's step from its k-point to the true top, and the gap of 4.4 eV is HSE06's by our DFT code.", "As the Fermi level rises through the gap, the defect's charge goes from +2 to +1, then 0. (+2/+1) lies 2.05 eV above the valence-band top and 2.35 eV below the conduction-band bottom. (+1/0) lies 2.06 eV above the valence-band top and 2.34 eV below the conduction-band bottom. No negative state was found to be stable in the gap.", "Counting from the valence-band top, the study from r²SCAN's energies, in the same gap, has (+2/+1) at 1.98 eV; (+1/0) at 2.04 eV.", "At a charge of +2, it has 6 O at 1.93 to 2.27 Å. At a charge of +1, with one unpaired electron and 59% of the atoms' spin on one Se, it has 5 O at 1.96 to 2.08 Å, and one Se atom has moved 0.9 Å away from it. At a charge of 0, it has 5 O at 1.95 to 2.04 Å, and one Se atom has moved 1.2 Å off its site.", "No run was made at a negative charge, since the search stops where PBEsol shows no level of the defect's own for more electrons, so such a state isn't ruled out.", "The charge +1 is stable by only 0.01 eV, which is within this method's error, so it may not be stable at all. HSE06 often makes so wide a gap too narrow, by a few tenths of an eV or, in the widest, by over 2 eV, so levels may lie further from one edge or both than is given, and one just inside the true gap may be missed."]}, "run_times": {"this_property": ["Our DFT code, r²SCAN single point (32 atoms, 24 k-points): 16 s on 4 vCPUs (AMD EPYC).", "Our DFT code, HSE06 single point with band energies (32 atoms, 18 k-points, bands at 1 k-point): 92 s on 16 vCPUs (AMD EPYC).", "Our DFT code, r²SCAN single point with band energies (32 atoms, 75 k-points, bands at 4 k-points): 11 s on 16 vCPUs (AMD EPYC).", "Our DFT code, r²SCAN DFPT Γ-point phonons, permittivity and Born charges with their ground state (32 atoms, 24 k-points, further k-points of its own for the field's response): 2.1 min on 16 vCPUs (AMD EPYC).", "pydefect, finite-size charge corrections, 9 runs: 2 to 3 s each on 4 vCPUs (AMD EPYC), summing to 22 s.", "Its runs, timed or not, include those on the perfect crystal, and the semilocal search for the defect's structures."]}}